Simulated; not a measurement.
{"formula": "GeSeS", "space_group": "P2_1/c", "property": "quasiparticle band gap", "method": {"name": "G₀W₀ from r²SCAN, without phonons or spin–orbit coupling, but for the values that name the coupling", "program": "dft", "known_error": "In our tests on 44 semiconductors without heavy atoms, none an oxide, G₀W₀ from r²SCAN missed the measured band gap by 0.15 eV on average, and was more often too wide."}, "notes": ["For the gap with spin–orbit coupling, each band edge is moved as the coupling moves it in r²SCAN.", "Excitons absorb light below this gap: by some tens of meV in a covalent semiconductor, by up to several tenths of an eV in an oxide, and by 1 to 4 eV where molecular ions or separate groups, such as NO₂⁻ or VO₄³⁻, hold them.", "The DFT code gives the quasiparticle levels, and our own scripts extrapolate them in plane waves and k-points and interpolate them onto a denser mesh of k-points.", "Coordinates of k are in the reciprocal axes of the conventional cell."], "structure": {"cell": {"a": 6.207, "b": 8.434, "c": 5.989, "beta": 99.86}, "sites": [["Ge", "4e", 0.1269, 0.1388, 0.1275], ["Se", "4e", 0.2529, 0.6076, 0.5073], ["S", "4e", 0.2533, 0.1385, 0.4985]], "relaxed_in": "r²SCAN+rVV10", "starting_structure": "a calculated one, made by putting other elements into a structure from the Materials Project or the Crystallography Open Database and relaxing it with the learned potential PET-OMat"}, "values": {"band_gap_eV": 3.11, "gap_type": "indirect", "valence_top_at": "Γ", "conduction_bottom_at": "near k = (0.43, 0, −0.33)", "least_direct_gap_eV": 3.44, "least_direct_gap_at": "near k = (0.45, 0, −0.1)", "numerical_error_eV": 0.06, "quasiparticle_weight_at_valence_top": 0.76, "quasiparticle_weight_at_conduction_bottom": 0.78, "gap_between_the_same_states_in_r²SCAN_eV": 1.98, "gap_between_the_same_states_with_bare_exchange_eV": 8.3, "band_gap_with_spin_orbit_eV": 3.08, "least_direct_gap_with_spin_orbit_eV": 3.44}, "ground_state": {"method": "r²SCAN+rVV10", "program": "dft", "energy_above_hull_meV_per_atom": 7, "band_gap_eV": 1.96, "magnetic_order": "none"}, "notes_on_the_results": {"notes": ["G₀W₀ starts from r²SCAN without rVV10, whose gap on this structure is 1.98 eV.", "On 20 k-points, with the screening and the empty bands cut off at 100 eV, G₀W₀'s gap is an unconverged 3.04 eV. Extrapolating the mesh, from 8 and 20 points, changes that by +0.03 eV. Extrapolating the basis, by runs with harder PAW files and cutoffs of up to 260 eV on a coarser mesh, and by a remainder that is fitted to higher cutoffs in small cells, changes it by +0.04 eV. An edge lies between the mesh's points, where the correction is interpolated. The numerical error is about ±0.06 eV, mostly from the basis."]}, "run_times": {"this_property": ["G₀W₀@r²SCAN quasiparticle energies with their ground state, 4 runs (12 atoms): from 16 s (2 k-points, 773 bands, 100 eV screening cutoff) to 61 s (2 k-points, 1,559 bands, 165 eV screening cutoff) on 4 vCPUs (AMD EPYC), summing to 2.4 min.", "G₀W₀@r²SCAN quasiparticle energies with their ground state, 2 runs (12 atoms): 21 s (20 k-points, 773 bands, 100 eV screening cutoff) and 51 s (2 k-points, 3,013 bands, 260 eV screening cutoff) on 16 vCPUs (AMD EPYC).", "r²SCAN+rVV10 single point with band energies (12 atoms, 36 k-points, bands at 9 k-points): 6 s on 16 vCPUs (AMD EPYC).", "r²SCAN+rVV10 single point with band energies (12 atoms, 36 k-points, bands at 3 k-points): 18 s on 4 vCPUs (Intel Xeon Platinum 8375C).", "r²SCAN single point, 2 runs (12 atoms): 9 s (36 k-points) and 17 s (126 k-points) on 4 vCPUs (AMD EPYC).", "r²SCAN single point with band energies, 2 runs (12 atoms, 36 k-points): 8 s (bands at 56 k-points) and 12 s (bands at 95 k-points) on 16 vCPUs (AMD EPYC).", "r²SCAN single point with band energies, 3 runs (12 atoms, 36 k-points): from 13 s (bands at 30 k-points) to 30 s (bands at 3 k-points) on 4 vCPUs (AMD EPYC), summing to 59 s.", "r²SCAN+SOC single point with band energies (12 atoms, 36 k-points, with a search for the band edges over many further k-points): 34 s on 16 vCPUs (Intel Xeon).", "Together these used 52 vCPU-minutes."]}}